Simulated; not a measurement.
{"formula": "Ba2PaOsO8", "space_group": "P-1", "property": "magnetic ordering temperature, exchange couplings and magnons", "method": {"name": "r²SCAN fit to collinear orders' energies, with a classical Monte Carlo", "program": "The DFT code and UppASD 6.0.2", "known_error": "On insulators in our tests, it came within a quarter of the measured ordering temperature for 8 of 17, and was mostly too high."}, "notes": ["The couplings are from the energies of collinear orders, with the relaxed crystal held. 14 runs were made, in cells of up to 24 atoms. The k-meshes have 48 to 60 points.", "The magnons are from linear spin-wave theory without anisotropy.", "The Curie–Weiss temperature is much rougher than an ordering temperature, and can have the wrong sign where couplings compete.", "A coupling's neighbours are the number of such pairs that an atom of its first site has, on average.", "With the same couplings, quantum spins S would have mean-field and Curie–Weiss temperatures (S + 1)/S times as large as these classical ones.", "The values leave out spin–orbit coupling.", "The remaining notes are on the crystal's structure and ground state.", "Few compounds of Pa have been made, so a missing competing phase is likelier than usual.", "The magnetic orders were compared without spin–orbit coupling, which is strong on Os, and can change which is lowest.", "r²SCAN can choose the wrong magnetic order, or give one to a crystal that really has none."], "caution": "Some of these results are doubtful; see the notes after them.", "structure": {"cell": {"a": 5.85, "b": 6.482, "c": 6.634, "alpha": 75.14, "beta": 76.24, "gamma": 68.86}, "sites": [["Ba", "2i", 0.3917, 0.343, 0.3142], ["Pa", "1a", 0, 0, 0], ["Os", "1b", 0, 0, 0.5], ["O", "2i", 0.189, 0.0759, 0.2277], ["O", "2i", 0.2088, 0.0607, 0.6523], ["O", "2i", 0.1968, 0.7098, 0.5209], ["O", "2i", 0.242, 0.6945, 0.0199]], "relaxed_in": "r²SCAN", "starting_structure": "a calculated one from the Alexandria database"}, "values": {"neel_temperature_K": 24, "mean_field_temperature_K": 90, "curie_weiss_temperature_K": -90, "model_keeps_the_order": true, "magnon_bandwidth_meV": 47, "fastest_magnon_speed_km_per_s": 46, "slowest_magnon_speed_km_per_s": 3.9, "mean_spins_with_what_they_induce_μB": {"Os": 1.0}, "chief_couplings": [{"pair": "Os–Os", "distance_Å": 5.85, "neighbours": 2, "spins": "opposed", "J_meV": -0.45}, {"pair": "Os–Os", "distance_Å": 6.48, "neighbours": 2, "spins": "parallel", "J_meV": 0.05}, {"pair": "Os–Os", "distance_Å": 6.63, "neighbours": 2, "spins": "opposed", "J_meV": -11.2}, {"pair": "Os–Os", "distance_Å": 7.73, "neighbours": 2, "spins": "parallel", "J_meV": -0.04}, {"pair": "Os–Os", "distance_Å": 8.0, "neighbours": 2, "spins": "opposed", "J_meV": -0.05}]}, "ground_state": {"method": "r²SCAN", "program": "dft", "energy_above_hull_meV_per_atom": 79, "magnetic_order": "antiferromagnetic"}, "notes_on_the_results": {"notes": ["They are fitted to E = −Σ J e·e over pairs of unit vectors, so a positive J favours parallel spins. There are 6 couplings, out to 8.0 Å, which take in those of longer bonds. Of the couplings, 1 is too small to tell from none, and taken as none. The fit misses the energies by 0.01 meV per spin, where those energies span 23 meV per spin.", "All of one atom's couplings add up to: Os +23.4 meV. In such a sum each counts as positive where it favours this order. In the model, parallel spins lie 23 meV per spin above this order, with the structure held.", "In the model this order is stable against every small turn, so no spiral, canting or other order lies lower.", "In one direction its order has next to no stiffness, since its layers or chains are hardly coupled or since couplings cancel, and a lone layer or chain of such spins never quite orders. So the Monte Carlo's figure is only an estimate: the temperature at which the order spreads across the finite sample that was simulated, or across one of its layers. Whether and where the real crystal orders would depend on its anisotropy and on quantum fluctuations, which are left out.", "The remaining notes are on the crystal's structure and ground state.", "Without a U, the gap in r²SCAN of a compound with moments on an open d shell can be several times too narrow."]}, "run_times": {"this_property": ["r²SCAN single point, 14 runs (24 atoms, spin-polarised): from 15 s (48 k-points) to 42 s (50 k-points) on 16 vCPUs (Intel Xeon), summing to 7.3 min.", "UppASD, classical Heisenberg Monte Carlo temperature scan with the model's ground state and spin waves (2 spins and 10 couplings per cell, supercells of some thousands of spins): 22 s on 16 vCPUs (AMD EPYC).", "Together these used 2.0 vCPU-hours."]}}